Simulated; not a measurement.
{"material": "Au₃Zn on 4H-SiC(0001)", "family": "contacts to silicon carbide", "design": {"semiconductor": "4H-SiC", "face": "(0001)", "contact": "Au3Zn"}, "name": "Au₃Zn on 4H-SiC(0001)", "semiconductor": "4H-SiC", "semiconductor_face": "(0001)", "contact": "Au3Zn", "contact_structure": "relaxed from COD 1510522", "contact_space_group": "Cmce", "spin": "none, so any magnetic order is left out", "terminating_element": null, "segregated_element": null, "method": "Periodic cells of alternating semiconductor and contact, each with two interfaces and its own orientation of the contact, which takes the strain. The learned potential PET-MAD chose each cell's endings and arrangement. Our DFT code then relaxed all but the semiconductor's middle in r²SCAN (PAW, 480 eV). A barrier joins r²SCAN's Fermi level to the bulk's HSE06 band edges through the electrostatic potential in that middle, with spin–orbit coupling in the valence edge. It is the named face's, and the interface energy is the mean of that face's and the opposite one's. The interface energy is against the bulk semiconductor and the strained contact, whose strain energy is the learned potential's, at the chemical potentials given, which are in the middle of any range that is left free, and against the pure element for any added atoms. That with no reservoir has each cell at the potentials that favour it least, of those that the two crystals allow. A relaxation has settled once its forces are under 0.12 eV/Å and the next step promises under 0.03 eV, or once they are under 0.35 eV/Å and two steps have gained under 0.03 eV.", "check_against_measurements": {"summary": "This method failed its comparison with measurements on such contacts. Against 8 published barriers of cleanly laid or reacted contacts on bare 6H-SiC, it was 0.39 eV off (root mean square), and 0.18 eV too high on average. Seven more, on oxygen-covered 3C-SiC, were 0.71 eV too low. Over all 15, the difference between two contacts was 0.51 eV off, which is worse than the 0.41 eV of predicting none, and had the right sign in only 12 of 23 pairs that differ by 0.2 eV or more. Most compounds, and interface energies, are unchecked. The calculated gaps are 0.11 to 0.14 eV under the measured ones in Hara's thesis (Kyoto University). So these values are this method's, and aren't known to be a real contact's.", "properties": {}}, "notes": ["on this polar face the barrier is rough, as the potential's slope in the semiconductor's middle is followed in a straight line to the face", "every interface is clean and at 0 K; the search lets the outer 3 to 4 Å of each crystal mix, which for a reactive metal can take up most or all of the contact, as that may be only 11 Å thick", "the search is short and can miss the lowest arrangement, and the barriers have no image lowering or band bending", "the k-mesh is shifted to leave out the zone's centre, so states at a band's very edge aren't sampled; a negative barrier means that the Fermi level lies in the band, and its size is rough", "VASP supplied the band edges' small steps from the k-mesh to the true extrema, and the spin–orbit shift", "the search could add or remove outer atoms, so the element that meets the contact needn't be the one that usually ends this face"], "electron_barrier_eV": 1.54, "hole_barrier_eV": 1.6, "hse06_band_gap_eV": 3.14, "interface_energy_J_per_m2": 1.67, "interface_energy_with_no_reservoir_J_per_m2": 2.03, "values_are": "means over the cells", "cells_without_a_result": 0, "barrier_standard_error_eV": 0.16, "barrier_standard_error_is": "from the 0.27 eV by which such a contact's cells usually scatter", "chemical_potentials_against_the_elements_eV": {"Si": -0.36, "C": -0.36, "Au": -0.1, "Zn": -0.31}, "cells": [{"contact_face": "(111)", "contact_strains_percent": [6.7, 1.1], "area_angstrom2": 73.7, "formula": "C72Au48Si81Zn17", "electron_barrier_eV": 1.56, "hole_barrier_eV": 1.58, "interface_energy_J_per_m2": 1.73, "rough_electron_barrier_at_the_opposite_face_eV": 1.46, "k_mesh": [4, 4, 1], "largest_force_eV_per_angstrom": 0.093, "relaxation_settled": true, "thickest_mixed_layer_angstrom": 0.0, "contact_atoms": 65, "contact_atoms_over_3.6_angstrom_from_the_semiconductors": 43, "structure_from_the_learned_potential": {"lattice_angstrom": [[-1.538, 7.991, 0.0], [-9.227, 0.0, 0.0], [-0.003, 2.684, 37.867]], "species": ["Au", "Au", "Au", "Au", "Au", "Zn", "Zn", "Au", "Zn", "Au", "Zn", "Au", "Au", "Au", "Au", "Zn", "Si", "Si", "Si", "Si", "Si", "Si", "Si", "Si", "C", "C", "C", "C", "C", "C", "C", "C", "C", "Si", "Si", "Si", "Si", "Si", "Si", "Si", "Si", "Si", "C", "C", "C", "C", "C", "C", "C", "C", "C", "Si", "Si", "Si", "Si", "Si", "Si", "Si", "Si", "Si", "C", "C", "C", "C", "C", "C", "C", "C", "C", "Si", "Si", "Si", "Si", "Si", "Si", "Si", "Si", "Si", "C", "C", "C", "C", "C", "C", "C", "C", "C", "Si", "Si", "Si", "Si", "Si", "Si", "Si", "Si", "Si", "C", "C", "C", "C", "C", "C", "C", "C", "C", "Si", "Si", "Si", "Si", "Si", "Si", "Si", "Si", "Si", "C", "C", "C", "C", "C", "C", "C", "C", "C", "Si", "Si", "Si", "Si", "Si", "Si", "Si", "Si", "Si", "C", "C", "C", "C", "C", "C", "C", "C", "C", "Si", "Si", "Si", "Si", "Si", "Si", "Si", "Si", "Si", "C", "C", "C", "C", "C", "C", "C", "C", "C", "Si", "Si", "Si", "Si", "Si", "Si", "Si", "Si", "Si", "Si", "Au", "Au", "Au", "Au", "Au", "Au", "Au", "Au", "Zn", "Zn", "Zn", "Au", "Zn", "Au", "Au", "Au", "Au", "Au", "Au", "Au", "Au", "Au", "Zn", "Zn", "Au", "Au", "Zn", "Zn", "Au", "Au", "Au", "Au", "Au", "Au", "Au", "Au", "Au", "Au", "Zn", "Zn", "Au", "Au", "Zn", "Zn", "Au", "Au", "Au", "Au", "Au"], "cartesian_positions_angstrom": [[-7.189, 5.354, -13.933], [-6.378, 1.268, -13.962], [-5.304, 7.837, -13.79], [-9.716, 6.903, -13.208], [-8.966, 2.861, -13.212], [-2.012, 4.585, -13.073], [-1.128, 0.508, -12.992], [-4.189, 2.367, -12.621], [-6.64, 3.425, -12.228], [-4.577, 5.143, -12.293], [-7.058, 7.042, -11.97], [-7.253, 0.895, -11.307], [-1.755, 2.661, -11.278], [-9.107, 5.015, -11.16], [-4.414, 7.922, -11.103], [-9.225, 1.573, -9.85], [-9.614, 7.073, -9.832], [-3.528, 1.994, -9.768], [-5.994, 6.575, -9.738], [-5.941, 2.24, -9.734], [-1.924, 4.6, -9.732], [-4.564, 4.536, -9.7], [-7.224, 4.472, -9.711], [-2.81, 6.858, -9.686], [-9.233, 7.091, -7.938], [-3.113, 1.791, -7.913], [-6.14, 7.078, -7.895], [-6.154, 1.81, -7.884], [-1.55, 4.432, -7.881], [-7.659, 4.428, -7.869], [-9.237, 1.769, -7.868], [-3.071, 7.09, -7.836], [-4.597, 4.449, -7.78], [-9.223, 3.531, -7.301], [-7.703, 0.896, -7.296], [-1.542, 0.902, -7.289], [-4.63, 0.876, -7.277], [-7.694, 6.213, -7.276], [-4.605, 6.218, -7.199], [-1.528, 6.208, -7.215], [-3.076, 3.545, -7.206], [-6.137, 3.559, -7.182], [-1.532, 6.213, -5.336], [-1.549, 0.891, -5.373], [-3.068, 3.546, -5.327], [-7.693, 6.218, -5.371], [-7.685, 0.883, -5.378], [-9.223, 3.556, -5.379], [-4.612, 6.22, -5.321], [-4.617, 0.882, -5.371], [-6.15, 3.55, -5.314], [-9.223, 7.108, -4.725], [-9.228, 1.776, -4.745], [-1.526, 4.434, -4.718], [-6.157, 7.103, -4.723], [-6.154, 1.767, -4.724], [-7.696, 4.442, -4.725], [-3.073, 7.112, -4.72], [-3.077, 1.768, -4.723], [-4.609, 4.44, -4.707], [-9.227, 7.103, -2.836], [-9.227, 1.776, -2.836], [-1.538, 4.44, -2.836], [-6.152, 7.103, -2.836], [-6.152, 1.776, -2.836], [-7.69, 4.44, -2.836], [-3.076, 7.103, -2.836], [-3.076, 1.776, -2.836], [-4.614, 4.44, -2.836], [-6.152, 0.0, -2.205], [-7.69, 2.664, -2.205], [-9.227, 5.327, -2.205], [-3.076, 0.0, -2.205], [-4.614, 2.664, -2.205], [-6.152, 5.327, -2.205], [0.0, 0.0, -2.205], [-1.538, 2.664, -2.205], [-3.076, 5.327, -2.205], [-6.152, 0.0, -0.312], [-7.69, 2.664, -0.312], [-9.227, 5.327, -0.312], [-3.076, 0.0, -0.312], [-4.614, 2.664, -0.312], [-6.152, 5.327, -0.312], [0.0, 0.0, -0.312], [-1.538, 2.664, -0.312], [-3.076, 5.327, -0.312], [-9.227, 7.103, 0.312], [-9.227, 1.776, 0.312], [-1.538, 4.44, 0.312], [-6.152, 7.103, 0.312], [-6.152, 1.776, 0.312], [-7.69, 4.44, 0.312], [-3.076, 7.103, 0.312], [-3.076, 1.776, 0.312], [-4.614, 4.44, 0.312], [-9.227, 7.103, 2.199], [-9.227, 1.776, 2.199], [-1.538, 4.44, 2.199], [-6.152, 7.103, 2.199], [-6.152, 1.776, 2.199], [-7.69, 4.44, 2.199], [-3.076, 7.103, 2.199], [-3.076, 1.776, 2.199], [-4.614, 4.44, 2.199], [-1.538, 6.215, 2.83], [-1.538, 0.888, 2.83], [-3.076, 3.552, 2.83], [-7.69, 6.215, 2.83], [-7.69, 0.888, 2.83], [-9.227, 3.552, 2.83], [-4.614, 6.215, 2.83], [-4.614, 0.888, 2.83], [-6.152, 3.552, 2.83], [-1.537, 6.217, 4.725], [-1.539, 0.891, 4.728], [-3.076, 3.552, 4.731], [-7.688, 6.217, 4.728], [-7.688, 0.89, 4.728], [-9.225, 3.554, 4.725], [-4.614, 6.215, 4.729], [-4.614, 0.889, 4.73], [-6.153, 3.553, 4.727], [-9.226, 7.104, 5.346], [-9.226, 1.779, 5.346], [-1.535, 4.44, 5.344], [-6.15, 7.104, 5.352], [-6.151, 1.78, 5.353], [-7.689, 4.441, 5.35], [-3.077, 7.106, 5.344], [-3.079, 1.775, 5.354], [-4.617, 4.437, 5.352], [-3.076, 7.106, 7.234], [-1.533, 4.44, 7.235], [-9.225, 7.105, 7.238], [-9.225, 1.781, 7.236], [-4.62, 4.434, 7.247], [-7.688, 4.444, 7.246], [-6.149, 7.105, 7.249], [-6.151, 1.784, 7.252], [-3.082, 1.772, 7.254], [-3.078, 5.326, 7.845], [-10.764, 7.996, 7.854], [-1.541, 2.663, 7.859], [-7.69, 7.998, 7.863], [-9.224, 5.331, 7.87], [-7.692, 2.671, 7.875], [-4.609, 7.986, 7.881], [-6.153, 5.33, 7.88], [-4.613, 2.663, 7.897], [-3.078, 5.317, 9.721], [-9.226, 0.01, 9.747], [-1.548, 2.659, 9.752], [-6.156, 0.02, 9.759], [-9.225, 5.337, 9.782], [-7.701, 2.679, 9.784], [-6.157, 5.339, 9.788], [-4.599, 7.968, 9.802], [-4.609, 2.659, 9.831], [-1.549, 4.442, 10.353], [-9.242, 1.781, 10.393], [-3.038, 7.072, 10.388], [-9.229, 7.121, 10.392], [-6.169, 1.786, 10.429], [-6.168, 7.122, 10.412], [-4.606, 4.462, 10.426], [-7.688, 4.45, 10.45], [-3.055, 1.754, 10.444], [-2.56, 6.435, 12.662], [-1.543, 4.232, 12.738], [-6.516, 7.341, 12.785], [-9.406, 1.797, 12.801], [-9.38, 7.206, 12.795], [-6.59, 1.893, 12.838], [-4.566, 4.688, 12.836], [-7.522, 4.646, 12.867], [-2.901, 1.373, 12.847], [-4.506, 6.842, 14.316], [-4.644, 2.542, 14.296], [-9.297, 5.346, 14.826], [-2.038, 7.444, 14.903], [-8.064, 1.707, 15.097], [-1.336, 3.032, 15.176], [-6.776, 5.947, 15.346], [-4.197, 4.641, 15.717], [-3.305, 0.89, 15.782], [-8.866, 7.527, 16.475], [-8.13, 3.823, 16.751], [-5.868, 2.074, 16.54], [-0.677, 1.16, 17.102], [-1.632, 5.242, 16.975], [-3.054, 2.92, 17.483], [-3.798, 6.815, 17.39], [-5.799, 4.81, 18.017], [-6.364, 7.631, 17.847], [-8.327, 5.809, 18.546], [-7.644, 1.712, 18.526], [-1.43, 7.254, 18.927], [-0.774, 3.298, 18.933], [-5.034, 2.311, 19.241], [-2.54, 0.806, 19.309], [-3.26, 4.849, 19.403], [-7.246, 3.888, 20.309], [-7.993, 7.929, 20.271], [-5.519, 6.42, 20.326], [-9.776, 5.376, 20.778], [-9.102, 1.387, 20.771], [-2.884, 7.006, 21.183], [-2.139, 2.935, 21.241], [-4.112, 1.048, 21.671], [-4.656, 3.906, 21.666], [-6.684, 1.908, 22.164], [-7.463, 5.881, 22.235], [-8.95, 3.468, 22.666], [-9.718, 7.502, 22.633], [-4.836, 6.572, 22.978], [-2.304, 5.018, 23.061], [-1.577, 1.002, 23.191]]}, "structure_relaxed_in_r2scan": {"lattice_angstrom": [[-1.538, 7.991, 0.0], [-9.227, 0.0, 0.0], [-0.014, 2.707, 37.818]], "species": ["Au", "Au", "Au", "Au", "Au", "Zn", "Zn", "Au", "Zn", "Au", "Zn", "Au", "Au", "Au", "Au", "Zn", "Si", "Si", "Si", "Si", "Si", "Si", "Si", "Si", "C", "C", "C", "C", "C", "C", "C", "C", "C", "Si", "Si", "Si", "Si", "Si", "Si", "Si", "Si", "Si", "C", "C", "C", "C", "C", "C", "C", "C", "C", "Si", "Si", "Si", "Si", "Si", "Si", "Si", "Si", "Si", "C", "C", "C", "C", "C", "C", "C", "C", "C", "Si", "Si", "Si", "Si", "Si", "Si", "Si", "Si", "Si", "C", "C", "C", "C", "C", "C", "C", "C", "C", "Si", "Si", "Si", "Si", "Si", "Si", "Si", "Si", "Si", "C", "C", "C", "C", "C", "C", "C", "C", "C", "Si", "Si", "Si", "Si", "Si", "Si", "Si", "Si", "Si", "C", "C", "C", "C", "C", "C", "C", "C", "C", "Si", "Si", "Si", "Si", "Si", "Si", "Si", "Si", "Si", "C", "C", "C", "C", "C", "C", "C", "C", "C", "Si", "Si", "Si", "Si", "Si", "Si", "Si", "Si", "Si", "C", "C", "C", "C", "C", "C", "C", "C", "C", "Si", "Si", "Si", "Si", "Si", "Si", "Si", "Si", "Si", "Si", "Au", "Au", "Au", "Au", "Au", "Au", "Au", "Au", "Zn", "Zn", "Zn", "Au", "Zn", "Au", "Au", "Au", "Au", "Au", "Au", "Au", "Au", "Au", "Zn", "Zn", "Au", "Au", "Zn", "Zn", "Au", "Au", "Au", "Au", "Au", "Au", "Au", "Au", "Au", "Au", "Zn", "Zn", "Au", "Au", "Zn", "Zn", "Au", "Au", "Au", "Au", "Au"], "cartesian_positions_angstrom": [[-7.186, 5.353, -13.975], [-6.368, 1.23, -13.927], [-5.246, 7.779, -13.768], [-9.665, 6.868, -13.224], [-8.991, 2.813, -13.223], [-2.005, 4.592, -13.036], [-1.142, 0.447, -13.014], [-4.154, 2.358, -12.674], [-6.654, 3.408, -12.268], [-4.612, 5.114, -12.352], [-7.008, 7.049, -12.0], [-7.25, 0.854, -11.289], [-1.749, 2.656, -11.286], [-9.077, 4.998, -11.167], [-4.389, 7.97, -11.072], [-9.252, 1.523, -9.862], [-9.623, 7.044, -9.826], [-3.516, 2.04, -9.741], [-5.991, 6.642, -9.704], [-5.929, 2.196, -9.736], [-1.918, 4.58, -9.741], [-4.565, 4.537, -9.698], [-7.221, 4.526, -9.709], [-2.824, 6.848, -9.689], [-9.23, 7.086, -7.936], [-3.115, 1.8, -7.896], [-6.139, 7.092, -7.868], [-6.157, 1.813, -7.881], [-1.558, 4.44, -7.884], [-7.662, 4.437, -7.87], [-9.243, 1.766, -7.878], [-3.074, 7.084, -7.834], [-4.61, 4.46, -7.774], [-9.228, 3.532, -7.316], [-7.708, 0.895, -7.301], [-1.546, 0.9, -7.292], [-4.63, 0.887, -7.265], [-7.695, 6.218, -7.265], [-4.607, 6.222, -7.185], [-1.531, 6.212, -7.208], [-3.083, 3.556, -7.2], [-6.144, 3.564, -7.18], [-1.531, 6.215, -5.33], [-1.55, 0.889, -5.371], [-3.069, 3.55, -5.324], [-7.694, 6.218, -5.36], [-7.687, 0.883, -5.376], [-9.226, 3.557, -5.383], [-4.613, 6.222, -5.312], [-4.62, 0.886, -5.362], [-6.152, 3.552, -5.314], [-9.223, 7.109, -4.726], [-9.23, 1.778, -4.751], [-1.526, 4.436, -4.721], [-6.158, 7.106, -4.721], [-6.157, 1.769, -4.726], [-7.699, 4.441, -4.727], [-3.075, 7.113, -4.72], [-3.077, 1.769, -4.725], [-4.61, 4.441, -4.708], [-9.227, 7.103, -2.836], [-9.227, 1.776, -2.836], [-1.538, 4.44, -2.836], [-6.152, 7.103, -2.836], [-6.152, 1.776, -2.836], [-7.69, 4.44, -2.836], [-3.076, 7.103, -2.836], [-3.076, 1.776, -2.836], [-4.614, 4.44, -2.836], [-6.152, 0.0, -2.205], [-7.69, 2.664, -2.205], [-9.227, 5.327, -2.205], [-3.076, 0.0, -2.205], [-4.614, 2.664, -2.205], [-6.152, 5.327, -2.205], [0.0, 0.0, -2.205], [-1.538, 2.664, -2.205], [-3.076, 5.327, -2.205], [-6.152, 0.0, -0.312], [-7.69, 2.664, -0.312], [-9.227, 5.327, -0.312], [-3.076, 0.0, -0.312], [-4.614, 2.664, -0.312], [-6.152, 5.327, -0.312], [0.0, 0.0, -0.312], [-1.538, 2.664, -0.312], [-3.076, 5.327, -0.312], [-9.227, 7.103, 0.312], [-9.227, 1.776, 0.312], [-1.538, 4.44, 0.312], [-6.152, 7.103, 0.312], [-6.152, 1.776, 0.312], [-7.69, 4.44, 0.312], [-3.076, 7.103, 0.312], [-3.076, 1.776, 0.312], [-4.614, 4.44, 0.312], [-9.227, 7.103, 2.199], [-9.227, 1.776, 2.199], [-1.538, 4.44, 2.199], [-6.152, 7.103, 2.199], [-6.152, 1.776, 2.199], [-7.69, 4.44, 2.199], [-3.076, 7.103, 2.199], [-3.076, 1.776, 2.199], [-4.614, 4.44, 2.199], [-1.538, 6.215, 2.83], [-1.538, 0.888, 2.83], [-3.076, 3.552, 2.83], [-7.69, 6.215, 2.83], [-7.69, 0.888, 2.83], [-9.227, 3.552, 2.83], [-4.614, 6.215, 2.83], [-4.614, 0.888, 2.83], [-6.152, 3.552, 2.83], [-1.539, 6.216, 4.723], [-1.54, 0.891, 4.726], [-3.077, 3.549, 4.727], [-7.689, 6.217, 4.726], [-7.69, 0.889, 4.726], [-9.226, 3.552, 4.722], [-4.614, 6.212, 4.727], [-4.615, 0.888, 4.727], [-6.154, 3.552, 4.724], [-9.228, 7.103, 5.351], [-9.227, 1.778, 5.349], [-1.537, 4.439, 5.346], [-6.15, 7.104, 5.354], [-6.151, 1.779, 5.354], [-7.69, 4.441, 5.352], [-3.077, 7.106, 5.348], [-3.08, 1.774, 5.358], [-4.617, 4.435, 5.355], [-3.076, 7.104, 7.234], [-1.536, 4.437, 7.231], [-9.227, 7.104, 7.24], [-9.228, 1.78, 7.235], [-4.621, 4.434, 7.244], [-7.691, 4.443, 7.241], [-6.149, 7.107, 7.245], [-6.154, 1.784, 7.248], [-3.082, 1.769, 7.255], [-3.079, 5.322, 7.852], [-10.766, 7.997, 7.861], [-1.543, 2.662, 7.867], [-7.689, 7.998, 7.868], [-9.228, 5.328, 7.874], [-7.696, 2.672, 7.878], [-4.608, 7.982, 7.892], [-6.156, 5.333, 7.881], [-4.614, 2.662, 7.902], [-3.078, 5.31, 9.724], [-9.225, 0.009, 9.751], [-1.549, 2.658, 9.759], [-6.153, 0.016, 9.76], [-9.23, 5.333, 9.778], [-7.704, 2.68, 9.782], [-6.16, 5.343, 9.776], [-4.593, 7.968, 9.815], [-4.612, 2.662, 9.83], [-1.548, 4.437, 10.353], [-9.241, 1.778, 10.404], [-3.034, 7.061, 10.389], [-9.226, 7.114, 10.387], [-6.171, 1.785, 10.412], [-6.166, 7.118, 10.422], [-4.618, 4.466, 10.429], [-7.69, 4.455, 10.444], [-3.063, 1.759, 10.462], [-2.495, 6.385, 12.647], [-1.52, 4.183, 12.739], [-6.482, 7.383, 12.796], [-9.428, 1.777, 12.816], [-9.341, 7.246, 12.768], [-6.638, 1.927, 12.794], [-4.598, 4.719, 12.817], [-7.523, 4.701, 12.827], [-2.987, 1.463, 12.849], [-4.471, 6.883, 14.326], [-4.757, 2.578, 14.306], [-9.271, 5.345, 14.825], [-1.988, 7.375, 14.887], [-8.025, 1.688, 15.138], [-1.219, 3.021, 15.206], [-6.753, 5.942, 15.319], [-4.189, 4.657, 15.681], [-3.28, 0.985, 15.743], [-8.851, 7.489, 16.476], [-8.093, 3.851, 16.782], [-5.849, 2.069, 16.563], [-0.718, 1.07, 17.101], [-1.676, 5.22, 16.983], [-3.11, 2.949, 17.523], [-3.819, 6.796, 17.403], [-5.741, 4.815, 18.011], [-6.342, 7.619, 17.771], [-8.274, 5.819, 18.559], [-7.664, 1.702, 18.5], [-1.392, 7.233, 18.933], [-0.758, 3.278, 18.885], [-5.077, 2.31, 19.247], [-2.574, 0.82, 19.28], [-3.22, 4.865, 19.459], [-7.23, 3.909, 20.291], [-7.982, 7.936, 20.237], [-5.519, 6.431, 20.264], [-9.746, 5.351, 20.754], [-9.117, 1.38, 20.749], [-2.9, 7.016, 21.166], [-2.151, 2.899, 21.207], [-4.109, 1.05, 21.632], [-4.662, 3.89, 21.669], [-6.672, 1.916, 22.113], [-7.467, 5.884, 22.202], [-8.936, 3.459, 22.629], [-9.736, 7.477, 22.594], [-4.884, 6.542, 22.897], [-2.314, 4.985, 22.994], [-1.571, 0.955, 23.141]]}}, {"contact_face": "(110)", "contact_strains_percent": [5.2, -5.7], "area_angstrom2": 49.2, "formula": "C48Au34Si54Zn11", "electron_barrier_eV": 1.47, "hole_barrier_eV": 1.67, "interface_energy_J_per_m2": 1.62, "rough_electron_barrier_at_the_opposite_face_eV": 1.54, "k_mesh": [6, 4, 1], "largest_force_eV_per_angstrom": 0.057, "relaxation_settled": true, "thickest_mixed_layer_angstrom": 0.0, "contact_atoms": 45, "contact_atoms_over_3.6_angstrom_from_the_semiconductors": 30, "structure_from_the_learned_potential": {"lattice_angstrom": [[0.0, 5.327, 0.0], [-9.227, 0.0, 0.0], [0.648, 2.08, 38.142]], "species": ["Zn", "Au", "Au", "Zn", "Au", "Au", "Au", "Au", "Au", "Au", "Zn", "Si", "Si", "Si", "Si", "Si", "C", "C", "C", "C", "C", "C", "Si", "Si", "Si", "Si", "Si", "Si", "C", "C", "C", "C", "C", "C", "Si", "Si", "Si", "Si", "Si", "Si", "C", "C", "C", "C", "C", "C", "Si", "Si", "Si", "Si", "Si", "Si", "C", "C", "C", "C", "C", "C", "Si", "Si", "Si", "Si", "Si", "Si", "C", "C", "C", "C", "C", "C", "Si", "Si", "Si", "Si", "Si", "Si", "C", "C", "C", "C", "C", "C", "Si", "Si", "Si", "Si", "Si", "Si", "C", "C", "C", "C", "C", "C", "Si", "Si", "Si", "Si", "Si", "Si", "C", "C", "C", "C", "C", "C", "Si", "Si", "Si", "Si", "Si", "Si", "Si", "Au", "Au", "Au", "Au", "Au", "Zn", "Au", "Zn", "Au", "Au", "Au", "Zn", "Au", "Au", "Zn", "Au", "Au", "Au", "Au", "Zn", "Au", "Au", "Zn", "Au", "Au", "Au", "Au", "Zn", "Au", "Au", "Zn", "Au", "Au", "Au"], "cartesian_positions_angstrom": [[-8.28, 4.006, -14.087], [-7.999, 1.365, -13.987], [-5.834, 3.297, -13.674], [-2.95, 1.54, -12.986], [-5.429, 0.664, -12.956], [-3.231, 4.265, -12.944], [-9.131, 5.024, -11.872], [-7.699, 2.365, -11.325], [-4.712, 2.813, -11.101], [-1.652, 2.877, -11.077], [-7.507, 4.525, -9.889], [-9.345, 1.5, -9.763], [-3.118, 1.363, -9.744], [-4.712, 4.78, -9.721], [-6.111, 1.407, -9.718], [-1.51, 4.868, -9.724], [-3.084, 1.762, -7.877], [-1.529, 4.456, -7.874], [-4.617, 4.449, -7.862], [-9.23, 1.776, -7.891], [-6.154, 1.766, -7.869], [-7.684, 4.437, -7.857], [-3.074, 3.55, -7.283], [-9.203, 3.561, -7.281], [-6.169, 3.553, -7.264], [-7.694, 0.863, -7.245], [-1.537, 0.898, -7.215], [-4.618, 0.89, -7.206], [-9.229, 3.548, -5.367], [-1.537, 0.89, -5.336], [-6.147, 3.546, -5.358], [-7.692, 0.891, -5.35], [-3.074, 3.549, -5.374], [-4.614, 0.889, -5.33], [-7.689, 4.437, -4.732], [-9.224, 1.78, -4.721], [-4.614, 4.433, -4.726], [-6.157, 1.778, -4.719], [-1.536, 4.433, -4.728], [-3.075, 1.78, -4.718], [-7.69, 4.44, -2.836], [-9.227, 1.776, -2.836], [-4.614, 4.44, -2.836], [-6.152, 1.776, -2.836], [-1.538, 4.44, -2.836], [-3.076, 1.776, -2.836], [-6.152, 5.327, -2.205], [-7.69, 2.664, -2.205], [-3.076, 5.327, -2.205], [-4.614, 2.664, -2.205], [0.0, 0.0, -2.205], [-1.538, 2.664, -2.205], [-6.152, 5.327, -0.312], [-7.69, 2.664, -0.312], [-3.076, 5.327, -0.312], [-4.614, 2.664, -0.312], [0.0, 0.0, -0.312], [-1.538, 2.664, -0.312], [-7.69, 4.44, 0.312], [-9.227, 1.776, 0.312], [-4.614, 4.44, 0.312], [-6.152, 1.776, 0.312], [-1.538, 4.44, 0.312], [-3.076, 1.776, 0.312], [-7.69, 4.44, 2.199], [-9.227, 1.776, 2.199], [-4.614, 4.44, 2.199], [-6.152, 1.776, 2.199], [-1.538, 4.44, 2.199], [-3.076, 1.776, 2.199], [-9.227, 3.552, 2.83], [-1.538, 0.888, 2.83], [-6.152, 3.552, 2.83], [-7.69, 0.888, 2.83], [-3.076, 3.552, 2.83], [-4.614, 0.888, 2.83], [-9.226, 3.55, 4.73], [-1.536, 0.884, 4.73], [-6.152, 3.555, 4.726], [-7.692, 0.89, 4.727], [-3.073, 3.554, 4.729], [-4.61, 0.892, 4.726], [-7.69, 4.443, 5.346], [-9.232, 1.775, 5.354], [-4.614, 4.445, 5.342], [-6.153, 1.776, 5.341], [-1.535, 4.434, 5.357], [-3.068, 1.778, 5.349], [-6.156, 1.777, 7.23], [-4.615, 4.45, 7.231], [-7.691, 4.448, 7.24], [-3.062, 1.777, 7.245], [-0.009, 1.776, 7.254], [-1.532, 4.433, 7.258], [-4.609, 2.668, 7.83], [-7.696, 2.67, 7.85], [-3.071, 5.326, 7.863], [-6.154, 5.331, 7.866], [-9.227, 5.328, 7.882], [-1.535, 2.665, 7.911], [-4.609, 2.67, 9.697], [-7.7, 2.676, 9.731], [-3.071, 5.321, 9.752], [-9.226, 5.326, 9.788], [-6.157, 0.008, 9.791], [-1.537, 2.664, 9.878], [-6.147, 1.811, 10.332], [-4.609, 4.425, 10.365], [-7.69, 4.429, 10.424], [-3.122, 1.759, 10.401], [-9.185, 1.766, 10.438], [-1.542, 4.474, 10.468], [-6.178, 2.349, 12.62], [-3.683, 1.555, 12.738], [-4.524, 4.271, 12.759], [-8.6, 1.562, 12.847], [-7.733, 4.283, 12.868], [-1.509, 5.043, 12.867], [-1.54, 2.656, 13.588], [-6.112, 0.851, 14.567], [-5.796, 3.479, 15.043], [-3.423, -0.462, 15.291], [-3.5, 2.199, 15.46], [-0.806, 1.003, 15.535], [-1.177, 3.605, 16.11], [-8.011, 4.481, 15.788], [-7.549, 1.9, 16.814], [-4.994, 0.835, 17.257], [-5.195, 3.496, 17.59], [-2.6, 4.925, 18.003], [-2.502, 2.249, 18.076], [-9.124, 3.612, 18.489], [-0.204, 0.938, 18.576], [-6.926, 0.027, 18.892], [-6.726, 2.664, 19.785], [-3.998, 3.552, 20.046], [-4.342, 0.896, 20.005], [-1.56, 4.889, 20.641], [-1.572, 2.223, 20.739], [-8.258, 0.877, 21.358], [-8.534, 3.546, 21.556], [-5.972, 4.532, 21.73], [-5.638, 1.862, 22.398], [-3.091, 0.912, 22.555], [-3.38, 3.618, 22.66], [-0.711, 4.873, 23.474], [-0.658, 2.214, 23.567]]}, "structure_relaxed_in_r2scan": {"lattice_angstrom": [[0.0, 5.327, 0.0], [-9.227, 0.0, 0.0], [0.622, 2.066, 38.129]], "species": ["Zn", "Au", "Au", "Zn", "Au", "Au", "Au", "Au", "Au", "Au", "Zn", "Si", "Si", "Si", "Si", "Si", "C", "C", "C", "C", "C", "C", "Si", "Si", "Si", "Si", "Si", "Si", "C", "C", "C", "C", "C", "C", "Si", "Si", "Si", "Si", "Si", "Si", "C", "C", "C", "C", "C", "C", "Si", "Si", "Si", "Si", "Si", "Si", "C", "C", "C", "C", "C", "C", "Si", "Si", "Si", "Si", "Si", "Si", "C", "C", "C", "C", "C", "C", "Si", "Si", "Si", "Si", "Si", "Si", "C", "C", "C", "C", "C", "C", "Si", "Si", "Si", "Si", "Si", "Si", "C", "C", "C", "C", "C", "C", "Si", "Si", "Si", "Si", "Si", "Si", "C", "C", "C", "C", "C", "C", "Si", "Si", "Si", "Si", "Si", "Si", "Si", "Au", "Au", "Au", "Au", "Au", "Zn", "Au", "Zn", "Au", "Au", "Au", "Zn", "Au", "Au", "Zn", "Au", "Au", "Au", "Au", "Zn", "Au", "Au", "Zn", "Au", "Au", "Au", "Au", "Zn", "Au", "Au", "Zn", "Au", "Au", "Au"], "cartesian_positions_angstrom": [[-8.275, 4.043, -14.079], [-8.03, 1.394, -13.978], [-5.864, 3.262, -13.701], [-3.037, 1.556, -12.965], [-5.501, 0.634, -12.968], [-3.287, 4.278, -13.003], [-9.081, 4.962, -11.82], [-7.676, 2.243, -11.267], [-4.74, 2.869, -11.107], [-1.728, 2.929, -11.09], [-7.45, 4.49, -9.905], [-9.439, 1.545, -9.774], [-3.129, 1.38, -9.729], [-4.682, 4.776, -9.69], [-6.021, 1.406, -9.7], [-1.543, 4.886, -9.717], [-3.082, 1.764, -7.863], [-1.528, 4.46, -7.872], [-4.606, 4.452, -7.84], [-9.231, 1.769, -7.9], [-6.137, 1.76, -7.86], [-7.674, 4.435, -7.875], [-3.068, 3.549, -7.274], [-9.201, 3.56, -7.298], [-6.16, 3.55, -7.265], [-7.688, 0.863, -7.259], [-1.535, 0.896, -7.207], [-4.61, 0.889, -7.182], [-9.227, 3.548, -5.374], [-1.536, 0.891, -5.33], [-6.147, 3.546, -5.355], [-7.691, 0.889, -5.355], [-3.07, 3.548, -5.364], [-4.611, 0.888, -5.315], [-7.689, 4.436, -4.737], [-9.222, 1.781, -4.726], [-4.611, 4.431, -4.726], [-6.156, 1.778, -4.721], [-1.533, 4.433, -4.732], [-3.073, 1.781, -4.715], [-7.69, 4.44, -2.836], [-9.227, 1.776, -2.836], [-4.614, 4.44, -2.836], [-6.152, 1.776, -2.836], [-1.538, 4.44, -2.836], [-3.076, 1.776, -2.836], [-6.152, 5.327, -2.205], [-7.69, 2.664, -2.205], [-3.076, 5.327, -2.205], [-4.614, 2.664, -2.205], [0.0, 0.0, -2.205], [-1.538, 2.664, -2.205], [-6.152, 5.327, -0.312], [-7.69, 2.664, -0.312], [-3.076, 5.327, -0.312], [-4.614, 2.664, -0.312], [0.0, 0.0, -0.312], [-1.538, 2.664, -0.312], [-7.69, 4.44, 0.312], [-9.227, 1.776, 0.312], [-4.614, 4.44, 0.312], [-6.152, 1.776, 0.312], [-1.538, 4.44, 0.312], [-3.076, 1.776, 0.312], [-7.69, 4.44, 2.199], [-9.227, 1.776, 2.199], [-4.614, 4.44, 2.199], [-6.152, 1.776, 2.199], [-1.538, 4.44, 2.199], [-3.076, 1.776, 2.199], [-9.227, 3.552, 2.83], [-1.538, 0.888, 2.83], [-6.152, 3.552, 2.83], [-7.69, 0.888, 2.83], [-3.076, 3.552, 2.83], [-4.614, 0.888, 2.83], [-9.225, 3.55, 4.727], [-1.535, 0.882, 4.727], [-6.151, 3.552, 4.723], [-7.692, 0.889, 4.725], [-3.074, 3.552, 4.727], [-4.61, 0.892, 4.724], [-7.687, 4.442, 5.349], [-9.231, 1.775, 5.356], [-4.614, 4.444, 5.346], [-6.152, 1.775, 5.345], [-1.534, 4.433, 5.358], [-3.067, 1.776, 5.353], [-6.153, 1.776, 7.231], [-4.612, 4.446, 7.231], [-7.687, 4.445, 7.238], [-3.06, 1.776, 7.244], [-0.005, 1.773, 7.252], [-1.53, 4.43, 7.254], [-4.606, 2.665, 7.84], [-7.693, 2.669, 7.858], [-3.068, 5.323, 7.869], [-6.151, 5.33, 7.877], [-9.224, 5.325, 7.885], [-1.531, 2.663, 7.916], [-4.604, 2.669, 9.704], [-7.695, 2.677, 9.736], [-3.066, 5.318, 9.756], [-9.221, 5.325, 9.787], [-6.151, 0.006, 9.801], [-1.531, 2.66, 9.877], [-6.142, 1.81, 10.341], [-4.604, 4.425, 10.376], [-7.692, 4.432, 10.428], [-3.111, 1.756, 10.41], [-9.185, 1.764, 10.438], [-1.535, 4.466, 10.468], [-6.186, 2.394, 12.605], [-3.712, 1.512, 12.717], [-4.464, 4.222, 12.761], [-8.605, 1.569, 12.818], [-7.759, 4.288, 12.867], [-1.497, 5.032, 12.831], [-1.582, 2.635, 13.514], [-6.096, 0.875, 14.519], [-5.8, 3.476, 15.074], [-3.434, -0.437, 15.27], [-3.466, 2.221, 15.472], [-0.784, 1.041, 15.487], [-1.188, 3.651, 16.062], [-8.003, 4.519, 15.787], [-7.56, 1.929, 16.813], [-5.027, 0.782, 17.186], [-5.174, 3.424, 17.635], [-2.65, 4.947, 18.016], [-2.465, 2.27, 18.101], [-9.148, 3.634, 18.452], [-0.206, 0.946, 18.568], [-6.942, 0.005, 18.845], [-6.793, 2.655, 19.768], [-3.965, 3.595, 20.059], [-4.393, 0.948, 19.948], [-1.525, 4.89, 20.652], [-1.538, 2.223, 20.77], [-8.258, 0.855, 21.363], [-8.526, 3.531, 21.616], [-5.966, 4.526, 21.676], [-5.673, 1.863, 22.387], [-3.134, 0.885, 22.484], [-3.38, 3.595, 22.651], [-0.724, 4.885, 23.539], [-0.687, 2.224, 23.623]]}}, {"contact_face": "(310)", "contact_strains_percent": [3.5, -5.7], "area_angstrom2": 65.5, "formula": "C64Au42Si71Zn13", "electron_barrier_eV": 1.59, "hole_barrier_eV": 1.54, "interface_energy_J_per_m2": 1.66, "rough_electron_barrier_at_the_opposite_face_eV": 1.52, "k_mesh": [6, 2, 1], "largest_force_eV_per_angstrom": 0.076, "relaxation_settled": true, "thickest_mixed_layer_angstrom": 0.0, "contact_atoms": 55, "contact_atoms_over_3.6_angstrom_from_the_semiconductors": 37, "structure_from_the_learned_potential": {"lattice_angstrom": [[0.0, 5.327, 0.0], [-12.303, 0.0, 0.0], [-5.276, 0.352, 36.809]], "species": ["Au", "Zn", "Au", "Au", "Au", "Au", "Zn", "Au", "Au", "Au", "Au", "Au", "Si", "Si", "Si", "Si", "Si", "Si", "Si", "C", "C", "C", "C", "C", "C", "C", "C", "Si", "Si", "Si", "Si", "Si", "Si", "Si", "Si", "C", "C", "C", "C", "C", "C", "C", "C", "Si", "Si", "Si", "Si", "Si", "Si", "Si", "Si", "C", "C", "C", "C", "C", "C", "C", "C", "Si", "Si", "Si", "Si", "Si", "Si", "Si", "Si", "C", "C", "C", "C", "C", "C", "C", "C", "Si", "Si", "Si", "Si", "Si", "Si", "Si", "Si", "C", "C", "C", "C", "C", "C", "C", "C", "Si", "Si", "Si", "Si", "Si", "Si", "Si", "Si", "C", "C", "C", "C", "C", "C", "C", "C", "Si", "Si", "Si", "Si", "Si", "Si", "Si", "Si", "C", "C", "C", "C", "C", "C", "C", "C", "Si", "Si", "Si", "Si", "Si", "Si", "Si", "Si", "C", "C", "C", "C", "C", "C", "C", "C", "Si", "Si", "Si", "Si", "Si", "Si", "Si", "Si", "Au", "Au", "Au", "Au", "Au", "Au", "Au", "Zn", "Zn", "Au", "Au", "Zn", "Au", "Au", "Au", "Zn", "Au", "Au", "Zn", "Au", "Au", "Au", "Au", "Zn", "Au", "Au", "Zn", "Au", "Au", "Au", "Au", "Zn", "Au", "Au", "Zn", "Au", "Au", "Au", "Au", "Zn", "Au", "Au", "Zn"], "cartesian_positions_angstrom": [[-2.777, 1.852, -13.644], [-5.422, 2.892, -13.354], [-6.154, 0.217, -13.283], [-0.264, 2.636, -12.844], [-3.44, 4.428, -12.608], [-7.907, 3.519, -12.542], [-10.063, 2.107, -12.135], [-10.872, 4.941, -11.899], [-4.561, 1.402, -11.305], [-1.355, 0.635, -11.203], [-7.922, 0.692, -11.114], [-4.355, 4.171, -9.99], [-6.286, 2.116, -9.774], [-10.844, 3.928, -9.775], [-0.156, 2.176, -9.758], [-7.575, 4.093, -9.721], [-2.873, 2.075, -9.725], [-9.113, 2.248, -9.717], [-1.628, 4.152, -9.676], [-6.153, 1.784, -7.91], [-10.777, 4.415, -7.909], [-0.028, 1.78, -7.894], [-9.225, 1.786, -7.883], [-3.062, 1.781, -7.875], [-7.676, 4.442, -7.852], [-1.552, 4.44, -7.822], [-4.607, 4.424, -7.813], [-4.613, 0.873, -7.301], [-10.774, 0.884, -7.319], [-7.684, 0.889, -7.27], [-6.133, 3.558, -7.228], [-1.541, 0.885, -7.238], [-9.224, 3.562, -7.225], [-3.093, 3.557, -7.194], [-0.01, 3.55, -7.216], [-12.3, 3.548, -5.337], [-1.538, 0.886, -5.347], [-9.23, 3.554, -5.344], [-10.768, 0.882, -5.392], [-6.153, 3.548, -5.338], [-7.687, 0.889, -5.366], [-3.073, 3.545, -5.319], [-4.614, 0.894, -5.374], [-10.765, 4.442, -4.723], [-12.299, 1.768, -4.726], [-7.688, 4.441, -4.722], [-9.23, 1.77, -4.734], [-4.615, 4.444, -4.724], [-6.149, 1.774, -4.727], [-1.538, 4.437, -4.713], [-3.08, 1.77, -4.719], [-10.765, 4.44, -2.836], [-12.303, 1.776, -2.836], [-7.69, 4.44, -2.836], [-9.227, 1.776, -2.836], [-4.614, 4.44, -2.836], [-6.152, 1.776, -2.836], [-1.538, 4.44, -2.836], [-3.076, 1.776, -2.836], [-9.227, 5.327, -2.205], [-10.765, 2.664, -2.205], [-6.152, 5.327, -2.205], [-7.69, 2.664, -2.205], [-3.076, 5.327, -2.205], [-4.614, 2.664, -2.205], [0.0, 0.0, -2.205], [-1.538, 2.664, -2.205], [-9.227, 5.327, -0.312], [-10.765, 2.664, -0.312], [-6.152, 5.327, -0.312], [-7.69, 2.664, -0.312], [-3.076, 5.327, -0.312], [-4.614, 2.664, -0.312], [0.0, 0.0, -0.312], [-1.538, 2.664, -0.312], [-10.765, 4.44, 0.312], [-12.303, 1.776, 0.312], [-7.69, 4.44, 0.312], [-9.227, 1.776, 0.312], [-4.614, 4.44, 0.312], [-6.152, 1.776, 0.312], [-1.538, 4.44, 0.312], [-3.076, 1.776, 0.312], [-10.765, 4.44, 2.199], [-12.303, 1.776, 2.199], [-7.69, 4.44, 2.199], [-9.227, 1.776, 2.199], [-4.614, 4.44, 2.199], [-6.152, 1.776, 2.199], [-1.538, 4.44, 2.199], [-3.076, 1.776, 2.199], [-12.303, 3.552, 2.83], [-1.538, 0.888, 2.83], [-9.227, 3.552, 2.83], [-10.765, 0.888, 2.83], [-6.152, 3.552, 2.83], [-7.69, 0.888, 2.83], [-3.076, 3.552, 2.83], [-4.614, 0.888, 2.83], [-12.299, 3.558, 4.723], [-1.539, 0.898, 4.717], [-9.225, 3.546, 4.736], [-10.758, 0.886, 4.727], [-6.155, 3.549, 4.736], [-7.687, 0.883, 4.738], [-3.079, 3.558, 4.723], [-4.619, 0.887, 4.729], [-10.759, 4.44, 5.351], [-12.297, 1.779, 5.329], [-7.692, 4.436, 5.367], [-9.222, 1.769, 5.361], [-4.619, 4.438, 5.354], [-6.152, 1.774, 5.364], [-1.538, 4.451, 5.327], [-3.084, 1.782, 5.334], [-1.538, 4.46, 7.208], [-12.296, 1.778, 7.212], [-3.083, 1.786, 7.221], [-4.621, 4.438, 7.253], [-10.76, 4.437, 7.252], [-6.147, 1.778, 7.27], [-7.694, 4.435, 7.275], [-9.221, 1.762, 7.264], [-1.535, 2.678, 7.794], [-3.081, 0.013, 7.838], [-12.301, 5.336, 7.843], [-10.764, 2.654, 7.858], [-6.155, 5.328, 7.893], [-4.606, 2.666, 7.896], [-7.688, 2.657, 7.899], [-9.231, 5.318, 7.913], [-1.534, 2.702, 9.65], [-3.084, 0.022, 9.726], [-12.311, 5.342, 9.749], [-6.157, 5.326, 9.796], [-10.772, 2.634, 9.754], [-7.69, 2.651, 9.807], [-4.588, 2.664, 9.84], [-9.253, 5.305, 9.863], [-1.555, 4.454, 10.317], [-0.055, 1.796, 10.366], [-2.993, 1.778, 10.387], [-4.599, 4.469, 10.427], [-6.145, 1.77, 10.46], [-10.823, 4.4, 10.419], [-9.237, 1.774, 10.455], [-7.683, 4.424, 10.464], [-1.535, 1.623, 12.471], [-1.763, 4.3, 12.722], [-11.448, 3.406, 12.564], [-4.578, 4.691, 12.827], [-6.306, 1.734, 12.901], [-9.1, 2.011, 12.902], [-7.478, 4.457, 12.879], [-3.869, 2.176, 13.262], [-9.908, 5.051, 13.632], [-11.918, 1.318, 14.368], [-2.003, 2.903, 15.133], [-1.94, 0.23, 15.065], [-5.088, 3.455, 15.322], [-4.451, 0.816, 15.54], [-7.164, 5.38, 15.489], [-7.564, 2.707, 15.259], [-9.84, 3.932, 15.997], [-9.673, 1.274, 15.949], [0.223, 2.574, 16.712], [0.031, 5.197, 16.858], [-2.975, 4.346, 17.273], [-2.188, 1.644, 17.654], [-5.01, 2.491, 17.961], [-5.332, 5.198, 18.067], [-7.63, 1.304, 18.093], [-7.646, 3.965, 18.12], [-9.954, 5.342, 18.537], [-10.204, 2.679, 18.658], [-0.733, 3.583, 19.124], [-0.043, 0.924, 19.545], [-2.952, 5.33, 19.872], [-3.176, 2.647, 20.033], [-5.566, 3.909, 20.57], [-5.685, 1.238, 20.506], [-7.906, 2.653, 20.468], [-8.034, 5.102, 21.448], [-10.787, 4.344, 20.97], [-10.14, 1.694, 21.323], [-0.708, 2.466, 21.847], [-1.033, 5.155, 21.826], [-3.44, 1.234, 22.399], [-3.317, 3.904, 22.401], [-5.943, 5.485, 23.058]]}, "structure_relaxed_in_r2scan": {"lattice_angstrom": [[0.0, 5.327, 0.0], [-12.303, 0.0, 0.0], [-5.266, 0.28, 36.77]], "species": ["Au", "Zn", "Au", "Au", "Au", "Au", "Zn", "Au", "Au", "Au", "Au", "Au", "Si", "Si", "Si", "Si", "Si", "Si", "Si", "C", "C", "C", "C", "C", "C", "C", "C", "Si", "Si", "Si", "Si", "Si", "Si", "Si", "Si", "C", "C", "C", "C", "C", "C", "C", "C", "Si", "Si", "Si", "Si", "Si", "Si", "Si", "Si", "C", "C", "C", "C", "C", "C", "C", "C", "Si", "Si", "Si", "Si", "Si", "Si", "Si", "Si", "C", "C", "C", "C", "C", "C", "C", "C", "Si", "Si", "Si", "Si", "Si", "Si", "Si", "Si", "C", "C", "C", "C", "C", "C", "C", "C", "Si", "Si", "Si", "Si", "Si", "Si", "Si", "Si", "C", "C", "C", "C", "C", "C", "C", "C", "Si", "Si", "Si", "Si", "Si", "Si", "Si", "Si", "C", "C", "C", "C", "C", "C", "C", "C", "Si", "Si", "Si", "Si", "Si", "Si", "Si", "Si", "C", "C", "C", "C", "C", "C", "C", "C", "Si", "Si", "Si", "Si", "Si", "Si", "Si", "Si", "Au", "Au", "Au", "Au", "Au", "Au", "Au", "Zn", "Zn", "Au", "Au", "Zn", "Au", "Au", "Au", "Zn", "Au", "Au", "Zn", "Au", "Au", "Au", "Au", "Zn", "Au", "Au", "Zn", "Au", "Au", "Au", "Au", "Zn", "Au", "Au", "Zn", "Au", "Au", "Au", "Au", "Zn", "Au", "Au", "Zn"], "cartesian_positions_angstrom": [[-2.837, 1.826, -13.594], [-5.435, 2.954, -13.331], [-6.115, 0.248, -13.3], [-0.247, 2.534, -12.991], [-3.372, 4.432, -12.593], [-7.941, 3.584, -12.577], [-10.032, 2.074, -12.176], [-10.9, 4.885, -11.951], [-4.59, 1.413, -11.289], [-1.307, 0.65, -11.203], [-7.911, 0.697, -11.115], [-4.339, 4.171, -9.981], [-6.306, 2.127, -9.772], [-10.828, 3.966, -9.781], [-0.143, 2.165, -9.726], [-7.636, 4.099, -9.716], [-2.877, 2.058, -9.73], [-9.143, 2.2, -9.715], [-1.62, 4.166, -9.675], [-6.156, 1.793, -7.91], [-10.775, 4.412, -7.907], [-0.025, 1.782, -7.873], [-9.227, 1.78, -7.876], [-3.055, 1.788, -7.875], [-7.683, 4.44, -7.848], [-1.543, 4.438, -7.819], [-4.603, 4.433, -7.826], [-4.612, 0.881, -7.307], [-10.775, 0.879, -7.308], [-7.681, 0.888, -7.268], [-6.133, 3.565, -7.229], [-1.544, 0.884, -7.234], [-9.225, 3.556, -7.217], [-3.089, 3.56, -7.197], [-0.006, 3.55, -7.204], [-12.3, 3.548, -5.328], [-1.54, 0.886, -5.342], [-9.231, 3.551, -5.337], [-10.768, 0.879, -5.384], [-6.152, 3.55, -5.337], [-7.686, 0.889, -5.363], [-3.072, 3.547, -5.319], [-4.614, 0.896, -5.375], [-10.765, 4.442, -4.721], [-12.301, 1.767, -4.726], [-7.686, 4.442, -4.725], [-9.228, 1.768, -4.734], [-4.614, 4.447, -4.727], [-6.147, 1.776, -4.729], [-1.539, 4.438, -4.714], [-3.082, 1.773, -4.722], [-10.765, 4.44, -2.836], [-12.303, 1.776, -2.836], [-7.69, 4.44, -2.836], [-9.227, 1.776, -2.836], [-4.614, 4.44, -2.836], [-6.152, 1.776, -2.836], [-1.538, 4.44, -2.836], [-3.076, 1.776, -2.836], [-9.227, 5.327, -2.205], [-10.765, 2.664, -2.205], [-6.152, 5.327, -2.205], [-7.69, 2.664, -2.205], [-3.076, 5.327, -2.205], [-4.614, 2.664, -2.205], [0.0, 0.0, -2.205], [-1.538, 2.664, -2.205], [-9.227, 5.327, -0.312], [-10.765, 2.664, -0.312], [-6.152, 5.327, -0.312], [-7.69, 2.664, -0.312], [-3.076, 5.327, -0.312], [-4.614, 2.664, -0.312], [0.0, 0.0, -0.312], [-1.538, 2.664, -0.312], [-10.765, 4.44, 0.312], [-12.303, 1.776, 0.312], [-7.69, 4.44, 0.312], [-9.227, 1.776, 0.312], [-4.614, 4.44, 0.312], [-6.152, 1.776, 0.312], [-1.538, 4.44, 0.312], [-3.076, 1.776, 0.312], [-10.765, 4.44, 2.199], [-12.303, 1.776, 2.199], [-7.69, 4.44, 2.199], [-9.227, 1.776, 2.199], [-4.614, 4.44, 2.199], [-6.152, 1.776, 2.199], [-1.538, 4.44, 2.199], [-3.076, 1.776, 2.199], [-12.303, 3.552, 2.83], [-1.538, 0.888, 2.83], [-9.227, 3.552, 2.83], [-10.765, 0.888, 2.83], [-6.152, 3.552, 2.83], [-7.69, 0.888, 2.83], [-3.076, 3.552, 2.83], [-4.614, 0.888, 2.83], [-12.299, 3.556, 4.722], [-1.539, 0.898, 4.714], [-9.225, 3.547, 4.734], [-10.759, 0.886, 4.725], [-6.156, 3.549, 4.733], [-7.687, 0.884, 4.735], [-3.079, 3.557, 4.721], [-4.618, 0.886, 4.726], [-10.76, 4.439, 5.357], [-12.298, 1.777, 5.337], [-7.692, 4.437, 5.371], [-9.222, 1.769, 5.365], [-4.619, 4.437, 5.358], [-6.15, 1.776, 5.368], [-1.538, 4.452, 5.333], [-3.083, 1.781, 5.341], [-1.538, 4.462, 7.208], [-12.299, 1.777, 7.216], [-3.084, 1.785, 7.221], [-4.62, 4.438, 7.251], [-10.761, 4.436, 7.254], [-6.146, 1.776, 7.269], [-7.695, 4.434, 7.274], [-9.222, 1.764, 7.265], [-1.539, 2.683, 7.806], [-3.081, 0.012, 7.853], [-12.301, 5.334, 7.861], [-10.766, 2.653, 7.869], [-6.154, 5.326, 7.902], [-4.606, 2.667, 7.907], [-7.686, 2.656, 7.91], [-9.232, 5.318, 7.923], [-1.538, 2.711, 9.654], [-3.082, 0.021, 9.736], [-12.308, 5.339, 9.768], [-6.157, 5.325, 9.8], [-10.771, 2.634, 9.766], [-7.686, 2.649, 9.816], [-4.59, 2.67, 9.846], [-9.248, 5.305, 9.868], [-1.556, 4.459, 10.361], [-0.064, 1.796, 10.368], [-2.994, 1.78, 10.395], [-4.598, 4.472, 10.437], [-6.141, 1.766, 10.466], [-10.816, 4.401, 10.429], [-9.234, 1.772, 10.466], [-7.685, 4.421, 10.472], [-1.512, 1.584, 12.454], [-1.822, 4.256, 12.741], [-11.509, 3.41, 12.553], [-4.592, 4.779, 12.814], [-6.322, 1.734, 12.889], [-9.127, 2.038, 12.886], [-7.467, 4.441, 12.863], [-3.867, 2.25, 13.13], [-9.897, 5.031, 13.54], [-11.915, 1.287, 14.355], [-2.062, 2.831, 15.118], [-1.928, 0.181, 15.055], [-5.096, 3.467, 15.288], [-4.447, 0.842, 15.5], [-7.155, 5.363, 15.501], [-7.564, 2.731, 15.23], [-9.864, 3.96, 15.96], [-9.634, 1.304, 15.861], [0.212, 2.589, 16.653], [0.025, 5.219, 16.849], [-2.993, 4.343, 17.228], [-2.183, 1.65, 17.67], [-4.998, 2.498, 17.964], [-5.326, 5.192, 18.078], [-7.624, 1.332, 18.077], [-7.648, 3.988, 18.172], [-9.947, 5.377, 18.48], [-10.21, 2.721, 18.612], [-0.728, 3.613, 19.082], [-0.016, 0.949, 19.505], [-2.94, 5.3, 19.83], [-3.164, 2.619, 20.004], [-5.588, 3.867, 20.656], [-5.678, 1.198, 20.444], [-7.907, 2.641, 20.481], [-8.047, 5.133, 21.368], [-10.774, 4.365, 20.938], [-10.149, 1.716, 21.275], [-0.654, 2.467, 21.804], [-1.026, 5.166, 21.786], [-3.432, 1.174, 22.333], [-3.271, 3.843, 22.346], [-5.953, 5.416, 23.03]]}}], "notes_on_the_results": {"notes": ["the search could add or remove atoms at the chemical potentials given, as if from a reservoir, and the interface energy includes what that gained; had the two crystals been their only source, with pure elements left over, the same cells would give 2.03 J/m², or less if those elements reacted in turn"]}, "run_times": ["structure search with the learned potential PET-MAD, 3 runs (147 to 218 atoms): 602 to 766 s each on 16 vCPUs (AMD EPYC).", "r²SCAN relaxation in our DFT code, 3 runs (147 to 218 atoms): 178 to 304 s each on 16 vCPUs (Intel Xeon).", "r²SCAN single point in our DFT code (218 atoms): 2,240 s on 16 vCPUs (Intel Xeon).", "r²SCAN single point in our DFT code, 2 runs (147 to 190 atoms): 265 to 457 s each on 16 vCPUs (Intel Xeon)."]}